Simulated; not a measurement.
{"formula": "PbCO3", "space_group": "Pnma", "property": "relaxed structure and ground state", "method": {"name": "r²SCAN+D3", "program": "dft", "in_general": "The crystal is relaxed with density functional theory in a plane-wave PAW code, using r²SCAN+D3, with spin. That is r²SCAN, a meta-GGA functional, with the D3(BJ) correction for dispersion forces. DFT starts from a learned potential's guess (PET-MAD or PET-OMat) where that lies near the starting structure, and from the starting structure too where the guess goes far. A few collinear magnetic orders are tried wherever a moment survives, and the relaxation keeps the starting symmetry unless such an order lowers it. All this is at 0 K, for perfectly ordered crystals, without zero-point energy, spin–orbit coupling or a Hubbard U. D3 adds an attraction between pairs of atoms, whose strength goes by their elements and their numbers of neighbours. It is used with Becke–Johnson damping and without its three-body term. D4 has one, but its pair terms differ too, since they depend on charges and have other fitted numbers. In the binding between layers, chains or molecules, that difference outweighed the triples in about half of 38 crystals that we compared. For some elements the pairs' strength can change abruptly with the number of neighbours, which put steps of up to 75 meV per atom in the energies of their measured crystals as we scaled the cells. Such steps turned up with Cr, Mn, Fe, Co, Ni, Ge, Mo, Tc, Ru, Pd, In, Sn, W, Re, Tl and Pb, though seldom with some of them.", "caveats": ["Spin–orbit coupling, which is left out, may narrow this gap. In our tests on 186 insulators with lead, pooled over methods from PBE and r²SCAN to hybrids and G₀W₀, it took 0.3 eV off the gap in the median, and up to 1.4."]}, "notes": ["The dispersion term of r²SCAN+D3 can change abruptly with an atom's number of neighbours. As we scaled measured crystals' cells, this put steps of up to 6 meV per atom in the energies of some with Pb. We didn't check this crystal or its elements' references for such a step. One could make its cell and energy wrong."], "values": {"volume_Å3_per_atom": 13.34, "density_g_per_cm3": 6.65, "formation_energy_eV_per_atom": -1.512, "band_gap_eV": 3.76, "least_direct_gap_eV": 3.84, "magnetic_order": "none"}, "structure": {"cell": {"a": 6.035, "b": 5.183, "c": 8.53}, "sites": [["Pb", "4c", 0.2452, 0.25, 0.0833], ["C", "4c", 0.0894, 0.25, 0.7404], ["O", "4c", 0.0981, 0.25, 0.5896], ["O", "8d", 0.0916, 0.0349, 0.8163]], "relaxed_in": "r²SCAN+D3", "starting_structure": "a measured one from the Crystallography Open Database", "before_relaxation": {"space_group": "Pnma", "cell": {"a": 6.141, "b": 5.179, "c": 8.492}, "sites": [["Pb", "4c", 0.2456, 0.25, 0.083], ["C", "4c", 0.0872, 0.25, 0.7378], ["O", "4c", 0.0965, 0.25, 0.587], ["O", "8d", 0.0889, 0.0356, 0.814]]}}, "measured": ["Measured at an unlisted temperature: a = 6.141 Å, b = 5.179 Å and c = 8.492 Å (Chevrier et al., Zeitschrift für Kristallographie, 1992; COD 9008411). The relaxed volume is 1.2% smaller. In the measured cell, the relaxed fractional coordinates put every atom within 0.03 Å of its measured place."], "notes_on_the_results": {"notes": ["Relaxed PbCO₃: space group Pnma, 20 atoms in the primitive cell, 13.34 Å³ per atom, 6.65 g/cm³", "Neighbours: Pb has 9 O at 2.59 to 2.76 Å. C has 3 O at 1.29 Å. O1 has 1 C at 1.29 Å and 3 Pb (1 at 2.59 and 2 at 2.76 Å). O2 has 1 C at 1.29 Å and 3 Pb (1 at 2.65, 1 at 2.66 and 1 at 2.70 Å). The shortest Pb–C distance is 3.07 Å.", "Formation energy: −1.512 eV per atom, from fcc Pb (space group Fm-3m), graphite (space group P6_3/mmc) and O₂ molecules.", "Magnetism: no moments survive from a start with parallel spins.", "Band gap (r²SCAN+D3): 3.76 eV, indirect, from a point near k = (0, 0.25, 0) to Γ. The least direct gap is 3.84 eV, at Γ. Spin–orbit coupling, which is left out, may narrow this gap. In our tests on 186 insulators with lead, pooled over methods from PBE and r²SCAN to hybrids and G₀W₀, it took 0.3 eV off the gap in the median, and up to 1.4. Here k is in the reciprocal axes of the conventional cell."]}, "run_times": {"this_calculation": ["r²SCAN+D3 single point (20 atoms, 36 k-points, spin-polarised): 13 s on 4 vCPUs (Intel Xeon).", "r²SCAN+D3 relaxation (20 atoms, 36 k-points, 10 steps): 28 s on 4 vCPUs (Intel Xeon).", "r²SCAN+D3 relaxation (20 atoms, 150 k-points, 3 steps): 8 s on 16 vCPUs (Intel Xeon).", "r²SCAN+D3 single point with band energies (20 atoms, 36 k-points, bands at 71 k-points): 10 s on 16 vCPUs (Intel Xeon).", "r²SCAN+D3 single point with band energies (20 atoms, 36 k-points, bands at 11 k-points): 12 s on 4 vCPUs (Intel Xeon).", "s-dftd3, D3 dispersion energies at several volumes (20 atoms): 1 s on 4 vCPUs (AMD EPYC).", "Together these used 8.4 vCPU-minutes."]}}